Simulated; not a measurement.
{"formula": "Sc2SbSe", "space_group": "R-3m", "property": "plasma frequency and Fermi velocity", "method": {"name": "r²SCAN", "program": "The DFT code and BoltzTraP2 26.3.1", "known_error": "In our tests on 28 metals, its plasma frequencies missed the measured ones by 13% in the median and were mostly too high, most of all in the magnets Fe and FeSn, at 1.7 and 2.6 times the measured."}, "notes": ["BoltzTraP2 interpolated the bands from 213 irreducible k-points. The sums over the Fermi surface are at 300 K, without spin–orbit coupling. The plasma frequency is Drude's, unscreened. All electrons are taken to have one mean free path λ, which isn't calculated. Correlations that make electrons heavier are left out."], "caution": "The crystal's structure or ground state is in some doubt; see the notes after the results.", "structure": {"cell": {"a": 4.001, "c": 19.772}, "sites": [["Sc", "6c", 0, 0, 0.2456], ["Sb", "3a", 0, 0, 0], ["Se", "3b", 0, 0, 0.5]], "relaxed_in": "r²SCAN", "starting_structure": "a calculated one from the Alexandria database"}, "values": {"plasma_frequency_eV": 4.08, "rms_fermi_velocity_1e5_m_per_s": 5.42, "resistivity_times_mean_free_path_1e-16_ohm_m2": 16.8, "lowest_plasma_frequency_eV": 3.95, "highest_plasma_frequency_eV": 4.14, "resistivity_times_mean_free_path_along_best_axis_1e-16_ohm_m2": 16.5, "resistivity_times_mean_free_path_along_worst_axis_1e-16_ohm_m2": 17.3}, "ground_state": {"method": "r²SCAN", "program": "dft", "energy_above_hull_meV_per_atom": 38, "magnetic_order": "none"}, "notes_on_the_results": {"notes": ["The plasma frequency is 4.14 eV in the ab plane and 3.95 along c, with a root mean square of 4.08. On their own k-mesh, these sums have 0.50 states per eV and atom at the Fermi level.", "The resistivity times λ is 16.5 × 10⁻¹⁶ Ω m² in the ab plane and 17.3 along c, with a harmonic mean of 16.8.", "The remaining notes are on the crystal's structure and ground state.", "The crystal lies 38 meV per atom above another structure of this formula, one built by analogy with a form of Sc₂SbS, in space group Pnma."]}, "run_times": {"this_property": ["r²SCAN single point with band energies, 3 runs (4 atoms, 500 k-points): from 8 s (bands at 98 k-points) to 10 s (bands at 320 k-points) on 4 vCPUs (AMD EPYC), summing to 28 s.", "BoltzTraP2, band interpolation and Boltzmann transport, 2 runs (4 atoms, 7 bands): 5 s (98 irreducible k-points) and 6 s (213 irreducible k-points) on 4 vCPUs (AMD EPYC).", "Together these used 2.6 vCPU-minutes."]}}